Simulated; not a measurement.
{"formula": "Pd6Sn2Ge", "space_group": "P-62m", "property": "Bader charges", "method": {"name": "r²SCAN, with Bader's analysis of the density", "program": "our DFT code", "known_error": "In our tests on over 100 crystals, our DFT code's and VASP's mean charges of an element differed by 0.01 e in the median, and by about 0.3 e at most, in perchlorates, where our DFT code's match a calculation with all the electrons."}, "notes": ["A Bader charge is not an oxidation state: in a salt it's usually smaller, and in an alloy it also counts how the atoms share the space.", "Our own script averages the atoms' charges, and gives any maximum of the density on a bond between two like atoms of a non-metal or metalloid to those atoms.", "Electrons between the atoms, as in an electride, count as an atom's unless the density has a maximum there.", "The values leave out spin–orbit coupling."], "structure": {"cell": {"a": 7.009, "c": 3.472}, "sites": [["Pd", "3f", 0.2553, 0, 0], ["Pd", "3g", 0.6155, 0, 0.5], ["Sn", "2c", "1/3", "2/3", 0], ["Ge", "1b", 0, 0, 0.5]], "relaxed_in": "r²SCAN", "starting_structure": "a calculated one from the Open Quantum Materials Database"}, "values": {"mean_charges_e": {"Pd": -0.32, "Sn": 0.71, "Ge": 0.47}, "mean_basin_volumes_Å3": {"Pd": 17.1, "Sn": 16.4, "Ge": 12.3}}, "ground_state": {"method": "r²SCAN", "program": "our DFT code", "energy_above_hull_meV_per_atom": 0, "magnetic_order": "none"}, "run_times": {"this_property": ["Our DFT code, r²SCAN single point with Bader charges (9 atoms, 686 k-points): 36 s on 4 vCPUs (AMD EPYC)."]}}